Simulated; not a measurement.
{"formula": "EuIn2As2", "space_group": "P6_3/mmc", "property": "sound speeds, the Debye temperature, and rough estimates of the thermal conductivity", "method": {"name": "Christoffel's equation for sound, starting from the crystal as relaxed in r²SCAN+rVV10", "program": "dft", "run_in": "r²SCAN+rVV10", "by_quantity": ["Debye temperature, longitudinal speed of sound, transverse speed of sound: r²SCAN+rVV10, from the elastic constants"], "in_general": "The elastic constants, from strained cells in the ground state's own method, give the speeds and the Debye temperature. Cahill's model gives the conductivity of a glass, and Slack's formula a rough one for the crystal, with no scattering calculated and the anharmonicity guessed from Poisson's ratio. In our test on 51 measured crystals, with r²SCAN's elastic constants, Slack's was typically off by a factor of 2.6, either way. The ground state's own program gives the stresses. Our own scripts fit the elastic constants to them, and apply the published formulas."}, "caution": "Some of these results are doubtful; see the notes after them.", "structure": {"cell": {"a": 4.216, "c": 17.769}, "sites": [["Eu", "2a", 0, 0, 0], ["In", "4f", "1/3", "2/3", 0.1718], ["As", "4f", "1/3", "2/3", 0.6053]], "relaxed_in": "r²SCAN+rVV10", "starting_structure": "a measured one from the Crystallography Open Database"}, "values": {"longitudinal_sound_speed_of_a_polycrystal_in_km/s": 3.87, "shear_sound_speed_of_a_polycrystal_in_km/s": 2.23, "Debye_mean_of_the_sound_speeds_in_km/s": 2.47, "highest_sound_speed_in_any_direction_in_km/s": 3.94, "lowest_sound_speed_in_any_direction_in_km/s": 2.17, "acoustic_impedance_of_a_polycrystal_in_MRayl": 25.0, "Debye_temperature_from_the_elastic_constants_in_K": 244, "least_lattice_thermal_conductivity_at_300_K_by_Cahill's_model_in_W/(m_K)": 0.49, "lattice_thermal_conductivity_at_300_K_by_Slack's_formula_in_W/(m_K)": null}, "notes_on_the_results": {"notes": ["Sound, from the elastic constants by the DFT code's r²SCAN+rVV10: in a polycrystal 3.87 km/s lengthwise and 2.23 in shear, from a bulk modulus of 54.0 GPa, a shear modulus of 32.0 GPa and a density of 6.45 g/cm³. Its acoustic impedance is 25.0 MRayl.", "The three waves' speeds in km/s are 3.94, 2.31 and 2.17 along a; 3.75, 2.17 and 2.17 along c. Over all directions they range from 2.17 to 3.94.", "Debye temperature: 244 K, from a mean speed of 2.47 km/s, which is over the single crystal's directions and weights the slowest waves most.", "Cahill's model gives 0.49 W/(m K) at 300 K for the conductivity that its lattice would have as a glass, which is roughly the least that it could have.", "In r²SCAN+rVV10 it is a metal, whose electrons carry and scatter heat, so Slack's estimate is left out.", "A strain moves atoms by up to 0.08 Å, so a constant may depend on the strain's size."]}, "run_times": {"this_calculation": ["r²SCAN+rVV10 relaxation in a fixed cell for the elastic constants, 5 runs (10 atoms, 1,024 k-points, spin-polarised): from 2.0 min (5 steps) to 10 min (4 steps) on 16 vCPUs, summing to 24 min.", "r²SCAN+rVV10 single point for the elastic constants (10 atoms, 1,024 k-points, spin-polarised): 1.8 min on 16 vCPUs (AMD EPYC).", "Together these used 7.0 vCPU-hours."]}}